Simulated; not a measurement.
{"formula": "Zr5TiZn6", "space_group": "Cmmm", "property": "magnetic moments under pressure", "method": {"name": "r²SCAN, from cells of slightly less and more volume with the shape and atoms relaxed, at 0 K", "program": "dft", "known_error": "In our tests of r²SCAN on three strongly magnetic metals, the net moment's fall with pressure was within 12% of the measured one in two of them, but three times too small in YFe₂, and in 29 crystals whose d ln m/d ln V was 1 or more, another meta-GGA found no magnetic order in half, and typically differed by a factor of two in the rest."}, "caution": "The crystal's structure or ground state is in some doubt; see the notes after the results.", "structure": {"cell": {"a": 4.653, "b": 13.961, "c": 6.592}, "sites": [["Zr", "2a", 0, 0, 0], ["Zr", "4i", 0, 0.3306, 0], ["Zr", "4j", 0, 0.3346, 0.5], ["Ti", "2d", 0, 0, 0.5], ["Zn", "4l", 0, 0.5, 0.2571], ["Zn", "8n", 0, 0.1619, 0.2588]], "relaxed_in": "r²SCAN", "starting_structure": "a calculated one from the Alexandria database"}, "values": {"log_moment_slope_with_log_volume": 16.7, "hydrostatic_bulk_modulus_GPa": 112}, "ground_state": {"method": "r²SCAN", "program": "dft", "energy_above_hull_meV_per_atom": 15, "magnetic_order": "antiferromagnetic", "kind_of_order_is_decided_in_this_method": false}, "notes_on_the_results": {"notes": ["With 2% less and more volume (steps of 0.02 in ln V), and the shape and atoms relaxed, in the same magnetic order, the pressure changes by +2.33 and −2.14 GPa, which is a bulk modulus of 112 GPa. Each 1% of volume changes a by 0.32%, b by 0.33% and c by 0.35%.", "The integral of the spin density's size, which is 0.07 μB per atom, changes by −39.42% when squeezed and by +27.39% when stretched, so d ln m/d ln V is 16.70.", "The remaining notes are on the crystal's structure and ground state.", "The magnetic order is undecided, since the lowest states are too close to rank with confidence. Only some starts reach its moments, and DFT often gives such a metal moments that the real one lacks, so this one's may not be real."]}, "run_times": {"this_property": ["r²SCAN relaxation in a fixed cell, 8 runs (24 atoms, 216 k-points, spin-polarised): from 69 s (1 step) to 6.6 min (3 steps) on 16 vCPUs, summing to 24 min."]}}